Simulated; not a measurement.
{"property": "cleavage", "host": "Sc", "host_structure": "hcp", "plane": "(1 0 -1 0)", "series": ["The cleavage of hcp Sc", "The cleavage of hcp crystals on (1 0 -1 0)"], "definition": "The work of separation is the energy to part the crystal at a cut, per unit area, and so is the sum of the two new faces' energies. The rigid one moves the two sides apart with no atom relaxed, and the traction is its slope with the opening. The cut is the one with the lowest relaxed work that was found in the plane's own cell, and the lowest work also counts any wider cell that was searched. Griffith's toughness is the stress intensity at which a sharp mode-I crack on this plane releases the lowest work, by anisotropic elasticity in plane strain. It is given as a range over the directions of the crack's front. It leaves out lattice trapping and plastic flow, so a ductile metal's real toughness is far higher. The z axis is the plane's normal, so a slab's upper face is (1 0 -1 0).", "method": "r²SCAN in VASP 6.6.1 (a patched build), on 12 atoms that are 17.3 Å thick, in a cell of 3.33 × 5.19 Å, with about 12.5 Å of vacuum once they're apart. The learned potential PET-MAD ranked 3 cuts of the plane's own cell, and searched the lowest for other forms, in 96 relaxations from shakes and bursts of heat. It searched 3 doubled cells and the 2×2 one likewise, for reconstructions and stepped cuts, in 558 more. r²SCAN then relaxed the starts that are listed, and every value and structure here is DFT's. No atom was added or removed, and a reconstruction of a longer period would be missed. Proposed forms in which a layer peels off, or a whole dense plane of a clean face slides onto other sites, were left out, since in a metastable crystal they begin another phase. The slab's middle, with 4 of its atoms, was held as in the crystal. The rest was relaxed on 72 k-points, and the energy is on 180 k-points, with Methfessel–Paxton smearing of 0.16 eV and, where its faces differ, a dipole correction. A relaxation had that only if the slab has a gap and its two vacuum levels differ by over 1 eV. The closed cell has the same points in the plane, and its cut was opened by lengthening its third vector, with fewer points along that as it opens, which can move the curve's tail by up to 3% of the work. All values are from plane waves to 600 eV and the PAW dataset Sc_sv_GW. Stresses were corrected for the basis's Pulay stress. The clean cells were run without spin. PBEsol, RPBE and r²SCAN+rVV10 repeated the key energies, and the traction at r²SCAN's peak, as single points on its structures, strained to their own lattices, but for r²SCAN+rVV10, which is on r²SCAN's. The other functionals had the starting moments of r²SCAN's magnetic states, and tried no others. Bader's charges aren't given, since this crystal's density seems to have maxima between its atoms, each of which critic2 gives to one neighbour by chance. Neighbours are listed out to 3.94 Å, or to 1.22 times the nearest one's distance if that is more, and gaps are those on the k-mesh. There is no spin–orbit coupling, zero-point motion or temperature.", "known_errors": "The main method missed its check against published measurements, most of them taken from abstracts or at second hand: Griffith's toughness was off by 64% (1.3 MPa√m) at the median of 12 measured planes of metallic crystals, and too low in 9, as plastic flow adds to the real one, and the order was right in 60% of the pairs whose measurements differ by over 30%. The plane of lowest toughness was one that is seen to cleave most readily in 36 of 47 crystals. In a sample of planes, a finer k-mesh or a thicker slab moved the work by under 1%, but by 3% where a face reconstructs deeply. Single points in a second code, our DFT code, on the same structures gave most works within 2%, and all within about 4%. With dispersion a slab still attracts its images: twice the vacuum raised such functionals' works by up to 0.013 J/m², which is 3% of a layered crystal's. A harder search of the wider cells was then added wherever a wider form competes, except in metallic elements, but such a plane may have a still lower one. The traction is that of the cut of the lowest rigid work, and on the learned potential another cut's peak is over 10% lower in 4% of planes.", "doubts": ["r²SCAN gives the unstrained Sc moments of up to 0.26 μB, which lower it by 31 meV an atom. It isn't a ferromagnet, so that was taken as the functional's error, and its own atoms were given no moments."], "rigid_work_of_separation_J_per_m2": {"r2SCAN": 2.68, "PBEsol": 2.74, "RPBE": 2.31, "r2SCAN+rVV10": 2.93}, "relaxed_work_of_separation_J_per_m2": {"r2SCAN": 2.58, "PBEsol": 2.64, "RPBE": 2.22, "r2SCAN+rVV10": 2.82}, "agreement_on_the_lowest_work": "The methods span 0.6 J/m², or 23% of their mean size.", "peak_traction_GPa": {"r2SCAN": 12.1, "PBEsol": 12.1, "RPBE": 10.4, "r2SCAN+rVV10": 12.6}, "agreement_on_the_traction": "The methods span 2.2 GPa, or 19% of their mean size.", "opening_at_the_peak_r2SCAN_ang": 0.98, "Griffith_toughness_r2SCAN_MPa_sqrt_m": [0.447, 0.452], "stiffness_along_the_normal_r2SCAN_GPa": 99, "cut": {"bonds_broken_in_the_cell": "2 Sc–Sc of 3.23 Å, 4 Sc–Sc of 3.33 Å", "outermost_atoms": "1 Sc on both faces", "gap_between_its_atomic_planes_ang": 1.92, "bonds_broken_per_nm2": 34.7, "rigid_work_per_broken_bond_r2SCAN_eV": 0.48}, "perfect_crystal_r2SCAN": {"space_group": "P6_3/mmc (194)", "conventional_cell_to_which_the_indices_refer": {"a_ang": 3.33, "c_ang": 5.185, "gamma": 120.0}, "atoms": [{"element": "Sc", "neighbours_ang": "6 Sc at 3.228, 6 Sc at 3.330"}]}, "rigid_opening_r2SCAN": {"columns": ["opening_ang", "energy_J_per_m2", "traction_GPa"], "rows": ["0 | 0.0 | 0.0", "0.15 | 0.037 | 4.67", "0.3 | 0.131 | 7.7", "0.45 | 0.26 | 9.55", "0.6 | 0.413 | 10.8", "0.8 | 0.641 | 11.8", "0.98 | 0.857 | 12.1", "1.05 | 0.942 | 12.1", "1.4 | 1.348 | 10.9", "1.9 | 1.825 | 8.12", "2.6 | 2.263 | 4.57", "3.6 | 2.549 | 1.58", "apart | 2.68 | –"]}, "starts_on_the_coarser_mesh_r2SCAN": [{"start": "the rigid cut", "work_J_per_m2": 2.58, "ended": "as the one given"}, {"start": "the rigid cut", "cut": {"bonds_broken_in_the_cell": "8 Sc–Sc of 3.23 Å, 4 Sc–Sc of 3.33 Å", "outermost_atoms": "1 Sc on both faces", "shape": "the sides interlock by 0.96 Å"}, "work_J_per_m2": 4.85}, {"start": "the rigid cut", "cut": {"bonds_broken_in_the_cell": "4 Sc–Sc of 3.23 Å, 4 Sc–Sc of 3.33 Å", "outermost_atoms": "1 Sc on both faces", "gap_between_its_atomic_planes_ang": 0.96}, "work_J_per_m2": 3.32}, {"start": "a shake of the best", "work_J_per_m2": 2.58}], "relaxed_slab_r2SCAN": {"work_function_eV": 3.62, "outermost_atoms_of_either_face": [{"element": "Sc", "depth_ang": 0.0, "moved_outwards_ang": -0.09, "moved_sideways_ang": 0.0, "neighbours_ang": "2 Sc at 3.202, 4 Sc at 3.239, 2 Sc at 3.330"}, {"element": "Sc", "depth_ang": 1.0, "moved_outwards_ang": -0.13, "moved_sideways_ang": 0.0, "neighbours_ang": "2 Sc at 3.122, 2 Sc at 3.223, 4 Sc at 3.239, 2 Sc at 3.330"}], "structure": {"cell_ang": [[3.33, 0.0, 0.0], [0.0, 5.185, 0.0], [0.0, 0.0, 27.9]], "atoms_ang": ["Sc 0.000 -1.296 6.342", "Sc 1.665 -3.889 7.339", "Sc 1.665 -1.296 9.077", "Sc 3.330 -3.889 10.098", "Sc 3.330 -1.296 12.018", "Sc 4.995 -3.889 12.979", "Sc 4.995 -1.296 14.902", "Sc 6.660 -3.889 15.863", "Sc 6.660 -1.296 17.783", "Sc 8.326 -3.889 18.804", "Sc 8.326 -1.296 20.543", "Sc 9.991 -3.889 21.539"]}}, "run_times": ["r²SCAN relaxation of the crystal, in VASP (2 atoms): 484 s on 16 vCPUs (AMD EPYC).", "a search of cuts and their faces on the learned potential PET-MAD (12 atoms): 140 s on 16 vCPUs (Intel Xeon).", "r²SCAN relaxation of a slab, in VASP, 3 runs (12 atoms): 1,279 to 5,098 s each on 16 vCPUs (AMD EPYC).", "r²SCAN relaxation of a slab, from a shake, in VASP (12 atoms): 2,137 s on 16 vCPUs (AMD EPYC).", "r²SCAN single point of a slab, in VASP, 5 runs (12 atoms): 749 to 1,920 s each on 16 vCPUs (AMD EPYC).", "r²SCAN single point of the closed cell, in VASP (12 atoms): 1,235 s on 16 vCPUs (AMD EPYC).", "r²SCAN single point of a partly opened cut, in VASP, 11 runs (12 atoms): 856 to 1,327 s each on 16 vCPUs (AMD EPYC).", "PBEsol relaxation of the crystal, in VASP (2 atoms): 103 s on 16 vCPUs (AMD EPYC).", "PBEsol single point of the closed cell, in VASP (12 atoms): 389 s on 16 vCPUs (AMD EPYC).", "PBEsol single point of a slab, in VASP, 2 runs (12 atoms): 460 to 1,014 s each on 16 vCPUs (AMD EPYC, Intel Xeon).", "PBEsol single point of a partly opened cut, in VASP (12 atoms): 584 s on 16 vCPUs (AMD EPYC).", "RPBE relaxation of the crystal, in VASP (2 atoms): 97 s on 16 vCPUs (AMD EPYC).", "RPBE single point of the closed cell, in VASP (12 atoms): 465 s on 16 vCPUs (Intel Xeon).", "RPBE single point of a slab, in VASP, 2 runs (12 atoms): 523 to 1,093 s each on 16 vCPUs (AMD EPYC, Intel Xeon).", "RPBE single point of a partly opened cut, in VASP (12 atoms): 574 s on 16 vCPUs (AMD EPYC).", "r²SCAN+rVV10 single point of the closed cell, in VASP (12 atoms): 840 s on 16 vCPUs (Intel Xeon).", "r²SCAN+rVV10 single point of a slab, in VASP, 2 runs (12 atoms): 1,293 to 1,777 s each on 16 vCPUs (AMD EPYC, Intel Xeon).", "r²SCAN+rVV10 single point of a partly opened cut, in VASP (12 atoms): 1,356 s on 16 vCPUs (AMD EPYC).", "a search of faces in a wider cell on the learned potential PET-MAD, 4 runs (24 to 48 atoms): 162 to 571 s each on 16 vCPUs (AMD EPYC).", "r²SCAN phonons and stiffness of the unstrained crystal, in VASP (36 atoms): 9,029 s on 32 vCPUs (Intel Xeon)."]}